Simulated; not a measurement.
{"formula": "NaBaNiH3", "space_group": "P6_3/mmc", "property": "refractive index and optical absorption", "method": {"name": "r²SCAN by independent particles, moved to HSE06's gap, without excitons, local fields, phonons or spin–orbit coupling", "program": "dft", "known_error": "In our tests on 54 crystals with direct gaps over 1.2 eV, it missed the refractive index measured below the gap by 3% on average, while Abbe numbers were about a quarter too high, and absorption near the edge was often only half the measured."}, "notes": ["The onsets share the error of HSE06's gap. In our tests on eight compounds of Cr, Fe, Co or Ni without moments, HSE06's gap was always wider than the measured one, by 0.5 to 2.3 eV, about as much as it lay above plain r²SCAN's.", "Coordinates of k are in the reciprocal axes of the conventional cell.", "The remaining notes are on the crystal's structure and ground state.", "The gap in r²SCAN is typically 20 to 30% too narrow, by our tests."], "values": {"refractive_index_at_long_wavelengths": 2.5, "electronic_permittivity": 6.27, "refractive_index_at_589_nm": 2.96, "refractive_index_at_589_nm_by_polarisation": {"across c": 2.59, "along c": 3.59}, "birefringence_at_long_wavelengths": 0.571, "birefringence_at_589_nm": 1.005, "abbe_number": null, "onset_of_direct_absorption_at_1_per_μm_eV": 2.49, "onset_above_band_gap_eV": 0.45, "onset_of_direct_absorption_at_10_per_μm_eV": 2.65, "direct_absorption_at_589_nm_per_μm": 0, "efficiency_of_an_ideal_solar_cell_0.5_μm_thick_by_direct_absorption_percent": 10.1}, "structure": {"cell": {"a": 5.894, "c": 5.75}, "sites": [["Na", "2a", 0, 0, 0], ["Ba", "2c", "1/3", "2/3", 0.25], ["Ni", "2d", "1/3", "2/3", 0.75], ["H", "6h", 0.8212, 0.6424, 0.25]], "relaxed_in": "r²SCAN", "starting_structure": "a calculated one, made by putting other elements into a structure from the Materials Project or the Crystallography Open Database and relaxing it with the learned potential PET-OMat"}, "ground_state": {"method": "r²SCAN", "program": "dft", "energy_above_hull_meV_per_atom": 43, "magnetic_order": "none"}, "notes_on_the_results": {"notes": ["Every transition is moved up by 0.78 eV, which makes the least direct gap 2.40 eV, as in HSE06. The band gap in HSE06 is 2.03 eV, and without phonons nothing is absorbed between the two.", "The transition across r²SCAN's least direct gap, at a point near k = (0.49, 0, 0.42), is forbidden or nearly so: its Kane energy 2|p|²/m is under 0.01 eV. The first transition at that point whose mean Kane energy is 1 eV or more lies 0.32 eV higher.", "Some polarisation reaches 1 per μm at 2.47 eV, and at 2.61 eV all of them do, a spread of 0.14 eV. By axis, it is first reached at 2.47 eV across c and 2.61 eV along c.", "Up to 9 eV, the mean ε₂, smoothed by 0.1 eV, has peaks of 14 at 2.8 eV, 7.5 at 3.7 eV and 6.0 at 7.6 eV.", "The mean index rises by 0.9285 from 656 to 486 nm, for an Abbe number of 2.1, which doesn't count, since the crystal absorbs at or near those wavelengths.", "Sunlight (AM1.5G) offers 13.8 mA/cm² above the band gap of 2.03 eV, of which a film 500 nm thick on a mirror, with no reflection at its front, absorbs 6.4 by direct transitions. With only the radiative loss of a perfect absorber with that gap, a film's efficiency would be 10.1%. With so indirect a gap a real film also absorbs with a phonon's help, as silicon does, and could be far more efficient."]}, "run_times": {"this_property": ["HSE06 single point with band energies (12 atoms, 5×5×5 k-mesh, bands at 7 k-points): 12 s on 16 vCPUs (AMD EPYC).", "r²SCAN single point with independent-particle optics (12 atoms, 5×5×5 k-mesh, 98 bands, k·p interpolation between the k-points): 29 s on 4 vCPUs (Intel Xeon).", "r²SCAN single point with independent-particle optics (12 atoms, 5×5×5 k-mesh, 1 k-point for the optics, 38 empty bands): 7 s on 4 vCPUs (Intel Xeon).", "Together these used 5.6 vCPU-minutes."]}}